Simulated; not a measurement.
{"formula": "Rb3Ce2USe6", "space_group": "C2/m", "property": "electric field gradients and quadrupole couplings", "method": {"name": "r²SCAN+rVV10", "program": "dft", "known_error": "In our tests on 74 crystals, none a known magnet or with a U, 83 quadrupole couplings lay typically 10% from the measured ones, but small ones can be far off, and in four salts with nearly degenerate d orbitals Fe's Mössbauer splittings were mostly 1.6 to 3 times too large."}, "notes": ["The gradients are for atoms at rest. Vzz is the tensor's principal value of largest size. A coupling is the size of eQVzz/h, for the isotope's tabulated quadrupole moment Q (Stone, IAEA, INDC(NDS)-0833, 2021). A site's number counts its element's sites in the structure's order.", "Spin–orbit coupling is left out, which can move the gradients at and beside Ce and U. In our tests it moved some heavy elements' by next to nothing, and Bi's in Bi₂Se₃ by over half.", "The gradients are those of the magnetic state, whose order, uneven filling of the orbitals or slight distortion can give a site a gradient or an asymmetry that the structure's symmetry forbids. Where it makes a site's atoms differ, the largest is given. An NQR line leaves out the hyperfine field of that order, which would split it.", "The remaining notes are on the crystal's structure and ground state.", "r²SCAN leaves the 4f electron of trivalent Ce at the Fermi level, which can make an insulator a metal. A partly filled 4f shell has several states in r²SCAN, and a calculation can end in one that is up to 0.1 eV per atom above the lowest.", "A partly filled 5f shell has several states in r²SCAN, and a calculation can end in one that is up to 0.1 eV per atom above the lowest, with another gap and another ranking of the magnetic orders.", "The ground state's moments on uranium are the spins alone, without the orbital moments that spin–orbit coupling brings. The real moments on uranium, and their order, may be quite different, or they may vanish.", "r²SCAN puts the filled 5f levels of uranium too high and the empty ones too low, so the real gap may be much wider than r²SCAN's.", "r²SCAN+rVV10 can choose the wrong magnetic order, or give one to a crystal that really has none."], "caution": "The crystal's structure or ground state is in some doubt; see the notes after the results.", "structure": {"cell": {"a": 7.581, "b": 13.131, "c": 8.284, "beta": 107.76}, "sites": [["Rb", "2a", 0, 0, 0], ["Rb", "4g", 0, 0.3325, 0], ["Ce", "4h", 0, 0.1666, 0.5], ["U", "2d", 0, 0.5, 0.5], ["Se", "4i", 0.237, 0, 0.703], ["Se", "8j", 0.2329, 0.3347, 0.7027]], "relaxed_in": "r²SCAN+rVV10", "starting_structure": "a calculated one from the Alexandria database"}, "values": {"sites": {"Rb1": {"Vzz_1e21_V_per_m2": -4.18, "asymmetry": 0.04, "Vzz_axis": "at 46° to its shortest bond (to Se)", "isotope": "87Rb", "quadrupole_coupling_size_MHz": 13.5, "highest_NQR_line_MHz": 6.75}, "Rb2": {"Vzz_1e21_V_per_m2": -4.17, "asymmetry": 0.02, "Vzz_axis": "at 46° to its shortest bond (to Se)", "isotope": "87Rb", "quadrupole_coupling_size_MHz": 13.5, "highest_NQR_line_MHz": 6.73}, "Ce": {"Vzz_1e21_V_per_m2": null}, "U": {"Vzz_1e21_V_per_m2": null}, "Se1": {"Vzz_1e21_V_per_m2": 0.43, "asymmetry": 0.36}, "Se2": {"Vzz_1e21_V_per_m2": 0.43, "asymmetry": 0.42}}}, "ground_state": {"method": "r²SCAN+rVV10", "program": "dft", "energy_above_hull_meV_per_atom": 0, "magnetic_order": "ferromagnetic", "kind_of_order_is_decided_in_this_method": false}, "notes_on_the_results": {"notes": ["In 10²¹ V/m², Vzz comes out as +3.61 (asymmetry 0.01) at Ce and +5.59 (asymmetry 0.02) at U. That isn't given as a value, since the f shell may be partly filled, and this calculation can't be relied on for which of its orbitals are filled.", "The remaining notes are on the crystal's structure and ground state.", "The magnetic order is undecided, since the lowest states are too close to rank with confidence.", "The gap depends on the order: in r²SCAN+rVV10 and on the same k-points, another state, with opposed spins and no net moment, has a gap that is 0.05 eV wider."]}, "run_times": {"this_property": ["r²SCAN+rVV10 single point with electric field gradients (12 atoms, 100 k-points, spin-polarised): 5.5 min on 16 vCPUs (Intel Xeon)."]}}